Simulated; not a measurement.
{"formula": "MgIn2Te4", "space_group": "I-42m", "property": "spin–orbit splittings at the band edges", "method": {"name": "r²SCAN with spin–orbit coupling", "program": "dft", "known_error": "In our tests on 11 semiconductors with no atom heavier than tellurium, r²SCAN's split-off energies were typically 5% under the measured ones (in Carrier and Wei, arXiv:cond-mat/0403409), while its gaps are usually too narrow, and its spin splittings have had only one test against measurement (Sakano et al., arXiv:1205.3005)."}, "notes": ["The bands, and so the gap, were made self-consistent with spin–orbit coupling, with no atom moved.", "The remaining notes are on the crystal's structure and ground state.", "Without spin–orbit coupling, a narrow gap in r²SCAN+rVV10 of a compound of Sb, Te, Hg or Tl can be too wide as well as too narrow.", "With spin–orbit coupling a gap in r²SCAN+rVV10 is usually too narrow, so it needn't be nearer the real one than the gap without."], "caution": "Some of these results are doubtful; see the notes after them.", "structure": {"cell": {"a": 6.239, "c": 12.61}, "sites": [["Mg", "2a", 0, 0, 0], ["In", "4d", 0, 0.5, 0.25], ["Te", "8i", 0.227, 0.227, 0.3871]], "relaxed_in": "r²SCAN+rVV10", "starting_structure": "a calculated one from the Materials Project"}, "values": {"r²SCAN_gap_without_the_coupling_eV": 1.19, "r²SCAN_gap_with_the_coupling_eV": 0.94, "valence_top_at": "Γ", "conduction_bottom_at": "Γ", "valence_spin_splitting_meV": 0, "valence_spin_splitting_coefficient_α_eV_Å": 0.18, "conduction_spin_splitting_meV": 0, "conduction_spin_splitting_coefficient_α_eV_Å": 0.25}, "ground_state": {"method": "r²SCAN+rVV10", "program": "dft", "energy_above_hull_meV_per_atom": 0, "magnetic_order": "none"}, "notes_on_the_results": {"notes": ["Without the coupling, the valence edge at Γ has three levels within 304 meV. With it, the second pair of levels there lies 183 meV lower than the first, and the third 911 meV lower. The closest fit to one threefold level has a split-off energy of 776 meV. That doesn't count as a value, since levels so far apart may be unrelated, and fit by chance.", "Without the coupling, the conduction edge isn't a threefold level that lies clear of the other bands, so it gets no split-off energy.", "Spins at the valence edge: the band's two branches lie within 1 meV of each other. Near Γ they part by 2αk, with a linear coefficient α of 0.18 eV Å across [0 0 1] and next to nothing along it. The two branches carry next to no spin.", "Spins at the conduction edge: the band's two branches lie within 1 meV of each other. Near Γ they part by 2αk, with a linear coefficient α of 0.25 eV Å across [0 0 1] and next to nothing along it. The spins turn the opposite way to k as k goes round the point, in Dresselhaus's pattern. Their component along any one axis makes up at most 50% of their squared length, with each direction of k weighted by its splitting squared. Rashba's pattern makes up 0% of the spins' squared length, with the same weights."]}, "run_times": {"this_property": ["r²SCAN single point, 2 runs (7 atoms): 10 s (36 k-points) and 13 s (147 k-points) on 4 vCPUs (AMD EPYC).", "r²SCAN single point with band energies, 2 runs (7 atoms, 36 k-points): 12 s (bands at 10 k-points) and 19 s (bands at 39 k-points) on 4 vCPUs (AMD EPYC).", "r²SCAN+SOC single point with band energies (7 atoms, 36 k-points, with a search for the band edges over many further k-points): 19 s on 16 vCPUs (AMD EPYC).", "Together these used 8.7 vCPU-minutes."]}}